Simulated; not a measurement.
{"formula": "BiIn2RuO8", "space_group": "Cmmm", "property": "relaxed structure and formation energy", "method": {"name": "r²SCAN", "program": "dft", "known_error": "On oxides and halides in our tests, it missed measured formation enthalpies by 0.07 eV per atom and volumes by 1% on average. Its competing phases and elements may have used one too. Put on one zero, their energies agreed within 0.13 meV per atom in nine of ten, but about one magnetic run in fifty ended in another state."}, "notes": ["A learned potential took the relaxation's first steps, and DFT finished it. No distortion of lower symmetry was looked for, except any that an order of spins or orbitals brings, so the crystal may be unstable against one.", "The values with spin–orbit coupling rest on a further run, with no atom moved and the spins started along c. All the others leave it out. In our tests on four compounds of Pb, formation energies lay 0.12 eV per atom below measured enthalpies on average without the coupling, and 0.03 below with it.", "The hull is built from a list of measured and predicted phases of these elements, in the same method. Most of those were relaxed by a learned potential and then loosely by DFT, which in a few left the potential's cell as it was.", "In our tests the cohesive energies of 22 transition metals missed by 0.4 eV per atom on average, and a compound carries its elements' errors in proportion.", "Without spin–orbit coupling, which lowers free atoms of Tl, Pb, Bi and Po, the cohesive energy is too high.", "A label such as O1 counts that element's sites, in the structure's order.", "Our list of phases has no other structure of this formula, so none was compared.", "Its gap is called direct or indirect in the zone of the magnetic cell, which is twice as large as the crystal's primitive cell and folds its bands.", "The magnetic orders were compared without spin–orbit coupling, which is strong on Ru, and can change which is lowest.", "r²SCAN can choose the wrong magnetic order, or give one to a crystal that really has none."], "caution": "Some of these results are doubtful; see the notes after them.", "structure": {"cell": {"a": 6.729, "b": 6.881, "c": 6.532}, "sites": [["Bi", "2a", 0, 0, 0], ["In", "4l", 0, 0.5, 0.2555], ["Ru", "2d", 0, 0, 0.5], ["O", "4g", 0.3076, 0, 0], ["O", "4h", 0.2799, 0, 0.5], ["O", "8n", 0, 0.1855, 0.2711]], "relaxed_in": "r²SCAN", "before_relaxation": {"source": "a calculated one from the Alexandria database", "space_group": "Cmmm", "cell": {"a": 6.845, "b": 7.018, "c": 6.616}, "sites": [["Bi", "2a", 0, 0, 0], ["In", "4l", 0, 0.5, 0.2561], ["Ru", "2d", 0, 0, 0.5], ["O", "4g", 0.3105, 0, 0], ["O", "4h", 0.2822, 0, 0.5], ["O", "8n", 0, 0.1846, 0.2756]]}}, "values": {"formation_energy_eV_per_atom": -1.328, "energy_above_hull_meV_per_atom": 42, "cohesive_energy_eV_per_atom": 4.34, "band_gap_eV": 0.26, "gap_is_direct": false, "least_direct_gap_eV": 0.28, "density_g_per_cm3": 7.33, "volume_Å3_per_atom": 12.6, "magnetic_order": "antiferromagnetic", "kind_of_order_is_decided_in_this_method": true, "net_moment_μB_per_formula_unit": 0.0, "formation_energy_with_spin_orbit_eV_per_atom": -1.288, "band_gap_with_spin_orbit_eV": 0.27, "dimensions_of_bonding": 3, "is_polar": false, "nearest_neighbours_Å": {"Ru–O": 1.88, "Bi–O": 2.07, "In–O": 2.11}, "neighbours": {"Bi": "6 O (2 at 2.07 and 4 at 2.18 Å) [BiO₆ octahedron, angles 72 to 108°]", "In": "6 O (2 at 2.11, 2 at 2.17 and 2 at 2.18 Å) [InO₆ octahedron, angles 76 to 99°]", "Ru": "6 O (2 at 1.88 and 4 at 1.97 Å) [RuO₆ octahedron, angles 81 to 99°]", "O1": "1 Bi at 2.07 Å and 2 In at 2.11 Å", "O2": "1 Ru at 1.88 Å and 2 In at 2.18 Å", "O3": "1 Ru at 1.97 Å, 1 In at 2.17 Å and 1 Bi at 2.18 Å"}, "shortest_distances_of_other_pairs_Å": {"In–In": 3.19, "Bi–Ru": 3.27, "In–Ru": 3.72, "Bi–In": 3.76}, "lowest_mixture_of_other_formulas": [{"formula": "BiRuO4", "space_group": "P2_1/c", "share_of_atoms": 0.5, "formation_energy_eV_per_atom": -1.193, "structure_is_from": "Alexandria"}, {"formula": "In2O3", "space_group": "Ia-3", "share_of_atoms": 0.417, "formation_energy_eV_per_atom": -1.851, "structure_is_from": "the Materials Project"}, {"formula": "O2", "space_group": "C2/m", "share_of_atoms": 0.083, "formation_energy_eV_per_atom": -0.028, "structure_is_from": "the Materials Project"}], "energy_above_that_mixture_meV_per_atom": 42}, "notes_on_the_results": {"notes": ["Through its 6 O, Bi shares edges with 2 Ru, and corners with 8 In. Through its 6 O, In shares edges with 2 In, and corners with 4 Bi and 4 Ru. Through its 6 O, Ru shares edges with 2 Bi, and corners with 8 In.", "The formation energy is relative to rhombohedral Bi, tetragonal In, hcp Ru and O₂ molecules.", "Spin–orbit coupling changes the gap by at most a third, and on average narrows the direct gaps by under a third of the least one, so the bands are taken not to be inverted by it.", "Without a U, the gap in r²SCAN of a compound with moments on an open d shell can be several times too narrow."]}, "run_times": {"relaxation_and_ground_state": ["The learned potential PET-MAD, first guess at the structure, which DFT may not use (12 atoms): 18 s on 4 vCPUs (AMD EPYC).", "r²SCAN single point, 6 runs (12 atoms): from 10 s (192 k-points, light settings) to 16 s (256 k-points, spin-polarised, light settings) on 4 vCPUs (AMD EPYC), summing to 86 s.", "r²SCAN single point, 7 runs (spin-polarised): from 9 s (24 atoms, 96 k-points, light settings) to 43 s (24 atoms, 288 k-points) on 16 vCPUs (AMD EPYC), summing to 2.0 min.", "r²SCAN relaxation (12 atoms, 256 k-points, spin-polarised, 6 steps): 12 s on 16 vCPUs (AMD EPYC).", "r²SCAN single point with band energies, 4 runs (24 atoms, spin-polarised): from 13 s (45 k-points, bands at 12 k-points) to 53 s (288 k-points, bands at 38 k-points) on 16 vCPUs (AMD EPYC), summing to 2.5 min.", "r²SCAN+SOC single point with band energies, 2 runs (24 atoms, 45 k-points): 3.2 min (bands at 12 k-points) and 17 min (with a search for the band edges over many further k-points) on 16 vCPUs (AMD EPYC).", "Together these used 6.8 vCPU-hours."]}}